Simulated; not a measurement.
{"formula": "Y2Zn3", "space_group": "Immm", "property": "plasma frequency and Fermi velocity", "method": {"name": "r²SCAN", "program": "The DFT code and BoltzTraP2 26.3.1", "known_error": "In our tests on 28 metals, its plasma frequencies missed the measured ones by 13% in the median and were mostly too high, most of all in the magnets Fe and FeSn, at 1.7 and 2.6 times the measured."}, "notes": ["BoltzTraP2 interpolated the bands from 903 irreducible k-points. The sums over the Fermi surface are at 300 K, without spin–orbit coupling. The plasma frequency is Drude's, unscreened. All electrons are taken to have one mean free path λ, which isn't calculated. Correlations that make electrons heavier are left out."], "values": {"plasma_frequency_eV": 4.1, "rms_fermi_velocity_1e5_m_per_s": 4.2, "resistivity_times_mean_free_path_1e-16_ohm_m2": 13.3, "lowest_plasma_frequency_eV": 2.94, "highest_plasma_frequency_eV": 5.15, "resistivity_times_mean_free_path_along_best_axis_1e-16_ohm_m2": 8.24, "resistivity_times_mean_free_path_along_worst_axis_1e-16_ohm_m2": 23.9}, "structure": {"cell": {"a": 4.234, "b": 5.465, "c": 9.098}, "sites": [["Y", "4i", 0, 0, 0.298], ["Zn", "2b", 0, 0.5, 0.5], ["Zn", "4g", 0, 0.2628, 0]], "relaxed_in": "r²SCAN", "starting_structure": "a calculated one from the Alexandria database"}, "ground_state": {"method": "r²SCAN", "program": "dft", "energy_above_hull_meV_per_atom": 75, "magnetic_order": "none"}, "notes_on_the_results": {"notes": ["The plasma frequency is 5.15 eV along a, 3.90 along b and 2.94 along c, with a root mean square of 4.10. On their own k-mesh, these sums have 0.77 states per eV and atom at the Fermi level.", "The resistivity times λ is 8.24 × 10⁻¹⁶ Ω m² along a, 16.1 along b and 23.9 along c, with a harmonic mean of 13.3.", "The remaining notes are on the crystal's structure and ground state.", "Another structure of this formula, one from Alexandria in space group Cmcm, lies 49 meV per atom below the crystal."]}, "run_times": {"this_property": ["r²SCAN single point with band energies, 4 runs (5 atoms, 480 k-points): from 21 s (bands at 313 k-points) to 53 s (bands at 320 k-points) on 4 vCPUs (Intel Xeon), summing to 2.4 min.", "r²SCAN single point with band energies (5 atoms, 480 k-points, bands at 903 k-points): 8 s on 16 vCPUs (Intel Xeon).", "BoltzTraP2, band interpolation and Boltzmann transport, 3 runs (5 atoms, 6 bands): from 6 s (134 irreducible k-points) to 11 s (903 irreducible k-points) on 4 vCPUs (AMD EPYC), summing to 24 s.", "Together these used 13 vCPU-minutes."]}}